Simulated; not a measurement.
{"formula": "TeO2", "space_group": "C2", "property": "point defect", "of": {"defect": "Te vacancy"}, "method": {"name": "r²SCAN supercell at one k-point, searched from several starting structures in PBEsol, corrected for its size, and set against HSE06's band edges", "program": "VASP 6.6.1, with our DFT code for the band edges and the permittivity, and pydefect 0.10.1 for the correction"}, "notes": ["Charges from +4 to −4 were calculated, in a supercell of 54 atoms whose images lie 9.8 Å apart. There, at one mean-value k-point, away from Γ, VASP relaxed 31 defect structures with PBEsol, and then, with r²SCAN, the best at each charge that the defect held. A relaxation stops, often at its first step in the second functional, once it is predicted to gain under 4 meV more in the first or 8 meV in the second, and that gain is counted. One that runs out of steps may have up to 50 meV left. The size correction (after Kumagai and Oba) uses a static permittivity of 7 to 36 by axis.", "The band edges are HSE06's, by our DFT code, 4.3 eV apart. Aligned by the mean electrostatic potential, HSE06's valence-band top lies 0.55 eV below r²SCAN's, and its conduction-band bottom 0.29 eV above r²SCAN's, whose gap is 3.48 eV with the supercell's settings. These values leave out spin–orbit coupling, which narrows the ground state's gap by 0.10 eV. Unless it is said below, a deep level stays put while those edges move, so its depth changes by that edge's shift.", "Only the nearest neighbours are listed, so longer bonds may be left out.", "The remaining notes are on the crystal's structure and ground state.", "The gap in r²SCAN is typically 20 to 30% too narrow, by our tests."], "caution": "Some of these results are doubtful; see the notes after them.", "values": {"stable_charges": null, "transition_levels": null, "formation_energy_with_fermi_level_at_valence_band_top_eV": null, "formation_energy_with_fermi_level_in_mid_gap_eV": null}, "structure": {"cell": {"a": 7.683, "b": 4.657, "c": 5.363, "beta": 95.55}, "sites": [["Te", "4c", 0.1365, 0, 0.2728], ["O", "2a", 0, 0.7901, 0], ["O", "2b", 0, 0.7952, 0.5], ["O", "4c", 0.1959, 0.214, 0.6871]], "relaxed_in": "r²SCAN", "starting_structure": "a calculated one from the Alexandria database"}, "ground_state": {"method": "r²SCAN", "program": "our DFT code", "energy_above_hull_meV_per_atom": 35, "magnetic_order": "none"}, "notes_on_the_results": {"notes": ["The defect's levels aren't settled, since at a charge of +4, +3, +1, 0, −2 and −4 the whole cell rearranged. Started from the same rearrangement, the perfect supercell gains nothing that matters in PBEsol, so the rearrangement is the defect's own, and reaches too far for this cell.", "The study goes on without counting those runs of the defect, so none of the numbers below is settled. That leaves no calculated state at a charge of +4, +3, +1 and −4, though one there may be stable. It may lie far lower, so any formation energy below may be far too high, and any charge beyond those that were calculated is a guess. As the Fermi level rises through the gap, the defect's charge goes from +2 to −1, then −2. (+2/−1) isn't settled: at a charge of +1, a state that holds its electron may be missing. Whatever that state's energy, the charges +2 and 0 cross 1.18 eV above the valence-band top and 3.14 eV below the conduction-band bottom. The charge of −1 may not be stable at all, since the state at a charge of +1 may lie lower. (−1/−2) lies 2.13 eV above the valence-band top and 2.20 eV below the conduction-band bottom.", "At a charge of −2, one O atom nearby moves 1.8 Å, and then has 1 O at 1.45 Å, while one other O atom moves 1.0 Å towards the site. At a charge of −1, with one unpaired electron and 85% of the atoms' spin on two O, one O atom nearby moves 1.9 Å, and then has 1 O at 1.35 Å, while one other O atom moves 1.1 Å towards the site. At a charge of +2, one O atom nearby moves 1.7 Å, into the empty site, and then has 2 O at 1.44 Å, while one other O atom moves 0.9 Å.", "Formation energy, not settled: 3.73 eV with the Fermi level in mid-gap (2.76 eV at the valence-band top and −0.59 eV at the conduction-band bottom), under the conditions of growth that favour the defect most, with a chemical potential, counted from the element at 0 K, of −0.78 eV for Te, in equilibrium with solid Te₄O₉ from the Materials Project. Under the conditions that favour it least, it costs 0.78 eV more. Where the energy is below zero, the defect would form until it had moved the Fermi level.", "At a charge of −1 the defect can capture an electron from the conduction-band bottom, which frees 2.20 eV. Its luminescence isn't settled, since its levels aren't, so these numbers are only for information. The atoms then move, by 6.8 amu^½ Å in mass-weighted distance, and give 1.41 eV to phonons, so the emission peaks at 0.78 eV. Of that relaxation, 0.42 eV is the correction for the cell's size, mostly for the ions' polarisation beyond it. The motion and its forces are only those within the cell. By the forces that set off that motion, the phonons' mean energy is 60 meV, and so the Huang–Rhys factor is 24. That makes the band 0.68 eV wide at half its height in the cold, and 0.76 eV at 300 K. The two states' parabolas cross 0.11 eV up, which is the classical barrier to capture without light. Any error in HSE06's gap passes into these energies.", "At a charge of +4, +3, +2, +1, 0, −2 and −4 at least one starting structure didn't settle, or rearranged the whole cell, and is left out. At a charge of −2 or above, the vacancy's holes can bond the anions around it in many ways. So further starting structures brought those anions together, or moved one towards the empty site. The most promising new structures, if any, were also relaxed in r²SCAN, and count where it finds them clearly lower. A still lower one isn't ruled out.", "These further numbers aren't settled. States at a charge of +4, +3, +1, 0, −2 and −4 aren't counted, since the whole cell rearranged. If they are counted, then by r²SCAN's own states, at +4, +3, +2, +1, 0, −1, −2 and −4, the metastable (+2/+1) lies 0.35 eV above the valence-band top, (+4/+1) lies 0.61 eV above the valence-band top, (+1/0) lies 1.39 eV above the valence-band top, (0/−1) lies 1.43 eV above the valence-band top, (−1/−2) lies 1.45 eV above the valence-band top, (−2/−4) lies 2.11 eV below the conduction-band bottom and the uncounted state at a charge of +3 misses being stable by 0.10 eV. The formation energy in mid-gap is then 3.05 eV, under the conditions of growth that favour the defect most.", "The remaining notes are on the crystal's structure and ground state.", "The crystal lies 35 meV per atom above another structure of this formula, a measured one (COD 1520934) in space group P2_12_12_1.", "Another structure of this formula, a measured one (COD 1530871) in space group P4_32_12, lies 34 meV per atom below the crystal."], "on_the_method": {"known_error": "This sort of defect wasn't checked systematically, but donors' levels deeper than 0.1 eV were 0.4 eV from measured ones on average, and anion vacancies' 0.6 eV; formation energies were 0.5 eV off for Schottky and Frenkel pairs, nearly all in halides, and a like calculation of neutral oxygen vacancies was 0.8 eV off."}}, "run_times": {"this_property": ["Our DFT code, r²SCAN single point (6 atoms, 90 k-points): 12 s on 4 vCPUs (Intel Xeon).", "Our DFT code, HSE06 single point with band energies (6 atoms, 75 k-points, bands at 2 k-points): 14 s on 16 vCPUs (AMD EPYC).", "Our DFT code, r²SCAN single point with band energies (6 atoms, 192 k-points, bands at 4 k-points): 15 s on 4 vCPUs (Intel Xeon).", "Our DFT code, r²SCAN DFPT Γ-point phonons, permittivity and Born charges with their ground state (6 atoms, 90 k-points, further k-points of its own for the field's response): 18 s on 16 vCPUs (AMD EPYC).", "pydefect, finite-size charge corrections, 32 runs: 1 to 4 s each on 4 vCPUs, summing to 83 s.", "Its runs, timed or not, include those on the perfect crystal, and any on an element, but not those behind its hull of competing phases."]}}